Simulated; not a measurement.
{"material": "amorphous SiO₂/largely crystalline HfO₂ with an oxide layer of 50% Ag and 50% Sr, at 10.9×10¹⁴ cations/cm²", "family": "thinner and thicker dipole layers between amorphous silica and largely crystalline hafnia", "design": {"dopant": "Ag", "codopant": "Sr", "share": 50, "cations": 12}, "added_cations_1e14_per_cm2": {"Ag": 5.44, "Sr": 5.44}, "method": "Learned potentials made this structure. NEP89 quenched the two films, and PET-MAD relaxed them, and then, with every mass set to 25 u, melted the middle of the stack at 5000 K, held it at 3200 K for 4.5 ps, cooled it to 1400 K in 9 ps and then to 100 K, and relaxed it. r²SCAN at 500 eV (PAW, Γ point, dipole correction) then relaxed it for up to 12 steps, towards 0.12 eV/Å. Atoms tagged 0 stayed where the potentials put them, and those tagged 2 moved as one body. The undoped stacks' and crystalline oxides' values were calculated beforehand in the DFT code, with the same PAW files. A threshold shift is the vacuum step of a blank, which is the same stack with a layer of HfO₂, less this stack's. The blank's layer has as many cations as this one. What HSE06 adds to the blank is taken from a blank with eight. No cell was tested for whether bonds still join the silica to the hafnia.", "check_against_measurements": "At this dose the method failed its check. With La, Al and Y, mean shifts from the blank were 0.37 V off, where predicting no shift gives 0.29, though the three came out in the measured order. From the stack with no layer, which wasn't the check's zero, they were 0.20 V off. The measured values were interpolated or scaled from other doses, and the other elements and quantities are unchecked at this one. No measured shift was compared for Ag. Measured with Sr alone, in other stacks: the most negative of five caps of unknown dose (Kirsch et al., Applied Physics Letters, 2008), whose shifts were 0.25 to 0.6 V in size (Sivasubramani et al., VLSI Symposium 2007).", "limits": "There is no silicon channel, gate metal or fixed charge, and the layer was put at the interface by hand. The potentials have no explicit long-range electrostatics. PET-MAD's energies favour large dipoles more than r²SCAN's do, so it probably exaggerates differences between layers. The slab's free faces can set its gap. The melt's height is fixed by an assumed volume for each oxide, which the added thickness mostly repeats.", "note": "This is one small glass. Its step scatters from glass to glass by 0.6 to 1.2 V, depending on the layer, so only the mean of many is a prediction. A state's shares are as the DFT code divides it among the atoms, and another division would give other shares.", "zero_of_the_shifts": "The blank only adds HfO₂ to HfO₂, which should shift nothing, yet its vacuum step lies 0.41 ± 0.05 V from that of the stack with no layer, for an unknown cause. So the zero of these shifts is unsure by about that much, and those from the blank were mostly more negative than the measured ones.", "threshold_shift_of_all_cells_V": {"mean": -1.502, "standard_error": 0.084, "cells": 121, "mean_from_the_stack_with_no_layer": -1.075}, "r2SCAN": {"vacuum_step_hafnia_less_silica_eV": -1.363, "slab_gap_eV": 2.607, "highest_filled_state_shares": {"O": 0.38, "Si": 0.02, "Hf": 0.0, "Ag": 0.59, "Sr": 0.0}, "lowest_empty_state_shares": {"O": 0.46, "Si": 0.01, "Hf": 0.11, "Ag": 0.33, "Sr": 0.08}, "threshold_shift_V": -0.441, "largest_force_left_eV_per_angstrom": 0.076, "dopants": {"Ag": {"effective_coordination_number": 3.76, "oxygen_bond_angstrom": 2.368, "share_of_its_oxygens_on_Si": 0.46, "share_of_its_oxygens_on_Hf": 0.58}, "Sr": {"effective_coordination_number": 4.88, "oxygen_bond_angstrom": 2.531, "share_of_its_oxygens_on_Si": 0.52, "share_of_its_oxygens_on_Hf": 0.59}}, "Si_O_Si_bridges": 42, "oxygens_on_one_Si": 12, "O_O_bonds": 0}, "structure_from_the_learned_potentials": {"cell_angstrom": [10.5, 10.5, 30.0], "elements": "O O Si O O O O O O Si Si O Si Si Si O O O Si O O O Si O O O Si Si O O Si O O O Si O Si O O Si O O O O O Si O Si O Si Si O O Si Si Si O O O O O Si O O O O Si Si O O O O Hf Hf O Hf O O Hf O Hf O O Hf Hf O Hf O Hf O O O O O O Hf O O O O O Hf O Hf O O Hf Hf O O Hf O O O O O O O O O Hf O O O O Hf O O Hf Hf Hf O O Hf O Hf Hf O O O O O Hf O O O Ag Ag O Ag Sr O Sr O O Sr Sr Sr O Ag Ag Sr O Ag O", "tags": "100001000111110101000100000111101001000111011101100111001001000100101010111212121111222121222211111122111121212122212122121122121111222222221122111111111111111111111", "positions_angstrom": [[5.305, 4.676, 10.27], [2.27, 1.735, 8.51], [4.449, 5.534, 6.312], [8.019, 7.15, 5.32], [8.524, 3.012, 6.544], [8.779, 5.048, 10.74], [5.318, 6.712, 5.571], [0.569, 9.319, 8.76], [6.514, 10.289, 7.81], [2.912, 0.776, 9.682], [0.733, 7.469, 12.616], [5.837, 8.773, 9.882], [9.685, 1.79, 12.61], [1.304, 10.434, 12.327], [6.81, 8.898, 8.627], [8.394, 1.372, 13.507], [5.598, 1.404, 5.947], [8.341, 9.02, 9.25], [6.651, 0.181, 6.212], [6.735, 7.722, 7.518], [9.37, 0.597, 7.963], [1.95, 0.636, 10.998], [8.494, 4.187, 7.657], [1.124, 5.967, 8.435], [9.398, 8.479, 7.011], [2.342, 7.92, 7.289], [1.857, 1.486, 6.922], [9.744, 3.871, 10.287], [4.291, 1.33, 10.331], [2.18, 8.573, 15.609], [6.822, 1.818, 13.617], [7.057, 4.287, 8.357], [3.005, 5.81, 10.158], [2.818, 5.676, 6.218], [5.484, 4.293, 8.702], [0.111, 2.699, 13.576], [4.62, 2.615, 6.445], [8.17, 0.663, 5.775], [8.886, 5.684, 7.241], [5.582, 8.563, 11.48], [3.969, 1.758, 13.053], [4.806, 7.128, 11.54], [1.88, 10.378, 6.69], [0.753, 6.741, 11.132], [0.844, 4.258, 10.453], [1.414, 5.745, 10.034], [4.791, 5.529, 7.908], [1.952, 7.021, 15.328], [6.894, 8.513, 12.386], [1.972, 9.331, 7.924], [1.638, 6.504, 6.969], [6.78, 3.411, 13.945], [1.548, 8.854, 12.299], [4.254, 5.643, 11.166], [9.27, 1.555, 6.64], [6.573, 7.714, 5.898], [9.76, 7.658, 13.205], [0.367, 1.914, 6.363], [4.869, 4.063, 5.712], [4.672, 9.847, 12.051], [4.868, 2.918, 8.046], [9.285, 6.987, 6.358], [3.149, 9.836, 8.916], [3.928, 4.831, 12.473], [9.59, 3.572, 8.685], [6.321, 9.27, 5.425], [4.759, 1.031, 11.875], [9.541, 9.507, 8.267], [10.224, 0.296, 12.252], [3.066, 2.214, 6.125], [1.613, 6.675, 13.754], [0.346, 6.641, 5.967], [2.935, 1.839, 18.217], [8.464, 4.911, 20.413], [10.237, 0.57, 21.025], [3.23, 0.698, 23.143], [6.296, 8.625, 20.09], [8.479, 9.79, 22.664], [4.929, 10.128, 20.433], [6.728, 7.385, 24.678], [8.468, 1.643, 20.48], [1.546, 0.487, 18.772], [6.544, 9.015, 16.469], [5.07, 7.021, 20.186], [10.229, 5.946, 23.154], [3.225, 4.572, 24.628], [8.483, 3.281, 24.251], [2.084, 3.762, 15.17], [4.981, 8.533, 24.248], [6.692, 5.894, 21.017], [1.481, 7.062, 22.862], [4.978, 1.817, 22.858], [4.98, 7.064, 22.86], [3.227, 9.822, 24.611], [8.394, 3.415, 16.903], [9.762, 2.389, 17.768], [10.223, 1.215, 16.155], [3.168, 0.51, 21.078], [1.409, 5.579, 18.698], [5.636, 6.486, 18.408], [10.228, 7.384, 24.677], [3.23, 5.945, 23.154], [3.346, 5.731, 20.944], [1.397, 9.976, 20.438], [0.398, 8.396, 19.652], [7.284, 3.284, 20.226], [6.728, 5.948, 23.151], [10.398, 7.05, 18.262], [10.233, 2.132, 24.671], [2.944, 1.192, 16.28], [8.48, 8.536, 24.249], [4.709, 0.964, 18.862], [8.484, 4.54, 22.671], [1.484, 1.816, 22.852], [1.475, 9.788, 22.664], [9.172, 8.171, 17.183], [6.732, 9.828, 24.62], [6.675, 0.764, 21.034], [4.985, 9.789, 22.665], [10.234, 4.574, 24.629], [1.648, 4.716, 20.497], [3.229, 2.128, 24.678], [3.68, 8.561, 20.137], [3.932, 3.692, 17.504], [4.975, 4.538, 22.672], [4.979, 3.281, 24.253], [2.574, 3.109, 19.885], [6.73, 4.575, 24.622], [1.352, 1.908, 15.2], [2.294, 4.72, 16.963], [7.212, 7.405, 17.313], [3.242, 6.105, 15.786], [8.478, 7.065, 22.86], [10.231, 0.697, 23.144], [6.729, 2.134, 24.674], [1.48, 8.532, 24.249], [6.729, 0.699, 23.146], [3.232, 7.382, 24.68], [10.229, 9.826, 24.619], [8.481, 1.816, 22.858], [10.285, 5.642, 21.035], [1.197, 2.996, 17.438], [1.482, 3.281, 24.25], [1.48, 4.537, 22.669], [6.202, 0.875, 14.757], [9.426, 2.55, 11.198], [2.227, 3.254, 12.303], [6.367, 4.402, 17.459], [0.772, 6.362, 16.35], [0.596, 9.653, 16.748], [3.938, 10.068, 14.691], [1.782, 0.486, 13.773], [4.472, 4.115, 14.568], [8.678, 6.131, 18.789], [7.288, 6.184, 15.858], [4.942, 3.239, 20.63], [8.194, 9.205, 14.265], [8.805, 4.718, 14.838], [8.546, 0.995, 18.643], [8.553, 8.659, 20.576], [8.19, 6.943, 11.54], [6.592, 0.78, 17.155], [6.316, 1.483, 12.075], [7.048, 4.286, 11.89], [9.751, 3.239, 19.77]]}, "structure_after_r2SCAN": {"cell_angstrom": [10.5, 10.5, 30.0], "elements": "O O Si O O O O O O Si Si O Si Si Si O O O Si O O O Si O O O Si Si O O Si O O O Si O Si O O Si O O O O O Si O Si O Si Si O O Si Si Si O O O O O Si O O O O Si Si O O O O Hf Hf O Hf O O Hf O Hf O O Hf Hf O Hf O Hf O O O O O O Hf O O O O O Hf O Hf O O Hf Hf O O Hf O O O O O O O O O Hf O O O O Hf O O Hf Hf Hf O O Hf O Hf Hf O O O O O Hf O O O Ag Ag O Ag Sr O Sr O O Sr Sr Sr O Ag Ag Sr O Ag O", "tags": "100001000111110101000100000111101001000111011101100111001001000100101010111212121111222121222211111122111121212122212122121122121111222222221122111111111111111111111", "positions_angstrom": [[5.308, 4.676, 10.254], [2.27, 1.735, 8.51], [4.449, 5.534, 6.312], [8.019, 7.15, 5.32], [8.524, 3.012, 6.544], [9.033, 4.512, 11.252], [5.318, 6.712, 5.571], [0.569, 9.319, 8.76], [6.514, 10.289, 7.81], [2.921, 0.761, 9.664], [0.777, 7.132, 12.441], [5.791, 8.696, 9.819], [9.918, 1.35, 12.327], [1.469, 9.996, 12.15], [6.81, 8.898, 8.627], [8.572, 1.064, 13.167], [5.598, 1.404, 5.947], [8.334, 9.025, 9.249], [6.651, 0.181, 6.212], [6.735, 7.722, 7.518], [9.37, 0.597, 7.963], [1.966, 0.456, 10.934], [8.494, 4.187, 7.657], [1.124, 5.967, 8.435], [9.398, 8.479, 7.011], [2.342, 7.92, 7.289], [1.857, 1.486, 6.922], [9.892, 3.553, 10.294], [4.287, 1.304, 10.332], [2.3, 8.078, 15.299], [7.047, 1.557, 13.401], [7.057, 4.287, 8.357], [2.98, 5.724, 10.235], [2.818, 5.676, 6.218], [5.484, 4.293, 8.702], [0.408, 2.224, 13.249], [4.62, 2.615, 6.445], [8.17, 0.663, 5.775], [8.886, 5.684, 7.241], [5.632, 8.458, 11.411], [4.073, 1.664, 13.045], [4.764, 7.093, 11.544], [1.88, 10.378, 6.69], [0.547, 6.44, 10.979], [0.984, 4.005, 10.295], [1.421, 5.551, 9.966], [4.791, 5.529, 7.908], [2.063, 6.532, 15.012], [7.004, 8.294, 12.206], [1.972, 9.331, 7.924], [1.638, 6.504, 6.969], [7.058, 3.118, 13.813], [1.682, 8.42, 11.991], [4.262, 5.595, 11.203], [9.27, 1.555, 6.64], [6.573, 7.714, 5.898], [9.874, 7.332, 13.17], [0.367, 1.914, 6.363], [4.869, 4.063, 5.712], [4.769, 9.749, 12.011], [4.868, 2.918, 8.046], [9.285, 6.987, 6.358], [3.149, 9.836, 8.916], [4.096, 4.734, 12.499], [9.59, 3.572, 8.685], [6.321, 9.27, 5.425], [4.808, 0.934, 11.846], [9.541, 9.507, 8.267], [10.367, -0.212, 12.17], [3.066, 2.214, 6.125], [1.711, 6.216, 13.432], [0.346, 6.641, 5.967], [3.158, 1.265, 17.843], [8.71, 4.3, 19.938], [10.53, -0.042, 20.519], [3.513, 0.086, 22.637], [6.525, 8.032, 19.391], [8.763, 9.178, 22.158], [5.212, 9.553, 19.955], [7.012, 6.773, 24.171], [8.779, 1.036, 19.974], [1.841, -0.176, 18.297], [6.529, 8.633, 16.089], [5.29, 6.427, 19.688], [10.512, 5.334, 22.648], [3.509, 3.96, 24.122], [8.766, 2.669, 23.744], [2.301, 3.334, 14.821], [5.264, 7.921, 23.742], [6.926, 5.305, 20.508], [1.764, 6.45, 22.356], [5.261, 1.205, 22.351], [5.263, 6.452, 22.353], [3.511, 9.21, 24.105], [8.811, 3.043, 16.371], [10.019, 1.875, 17.252], [10.492, 0.687, 15.675], [3.45, -0.079, 20.585], [1.578, 5.046, 18.267], [5.775, 5.854, 17.913], [10.511, 6.772, 24.171], [3.513, 5.333, 22.648], [3.616, 5.138, 20.433], [1.72, 9.313, 19.957], [0.66, 7.771, 19.216], [7.545, 2.658, 19.782], [7.012, 5.336, 22.645], [10.532, 6.504, 17.811], [10.517, 1.52, 24.164], [3.278, 0.703, 15.924], [8.763, 7.924, 23.743], [4.965, 0.458, 18.472], [8.768, 3.928, 22.165], [1.767, 1.204, 22.346], [1.758, 9.176, 22.158], [9.238, 7.781, 16.957], [7.015, 9.216, 24.114], [7.002, 0.093, 20.524], [5.268, 9.177, 22.159], [10.518, 3.962, 24.122], [1.865, 4.157, 20.033], [3.513, 1.516, 24.171], [3.911, 7.99, 19.701], [4.136, 3.171, 17.16], [5.258, 3.926, 22.165], [5.262, 2.669, 23.746], [2.763, 2.535, 19.476], [7.013, 3.963, 24.116], [1.686, 1.436, 14.838], [2.528, 4.19, 16.631], [7.288, 7.061, 16.936], [3.361, 5.669, 15.52], [8.761, 6.453, 22.354], [10.515, 0.085, 22.638], [7.013, 1.523, 24.167], [1.763, 7.92, 23.742], [7.013, 0.087, 22.639], [3.515, 6.77, 24.174], [10.512, 9.214, 24.113], [8.764, 1.204, 22.351], [10.521, 5.052, 20.561], [1.465, 2.409, 17.027], [1.766, 2.669, 23.744], [1.763, 3.925, 22.163], [6.448, 0.519, 14.464], [9.742, 2.034, 10.866], [2.313, 3.296, 12.258], [6.94, 4.025, 17.02], [0.819, 5.867, 15.932], [0.658, 9.106, 16.378], [4.236, 9.437, 14.579], [2.095, -0.078, 13.557], [4.77, 3.71, 14.438], [8.873, 5.52, 18.339], [7.508, 5.9, 15.452], [5.188, 2.794, 20.047], [8.4, 9.026, 14.02], [9.154, 4.585, 14.329], [8.795, 0.48, 18.11], [8.805, 8.158, 20.006], [8.19, 6.557, 11.502], [6.738, 0.407, 16.811], [6.387, 1.365, 11.89], [6.899, 3.93, 11.647], [10.017, 2.657, 19.299]]}, "run_times": ["melt and quench of 2 cells with the learned potential PET-MAD, 64 runs (165 atoms): 2,866 to 7,043 s each on 4 vCPUs (AMD EPYC, Intel Xeon).", "r²SCAN relaxation, 124 runs (165 atoms): 115 to 1,288 s each on 16 vCPUs (AMD EPYC, Intel Xeon).", "HSE06 single point, 4 runs (165 atoms): 513 to 999 s each on 16 vCPUs (AMD EPYC, Intel Xeon)."]}